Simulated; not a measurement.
{"formula": "Cu2HgSiSe2S2", "space_group": "Fmm2", "property": "surface energy and band edges", "of": {"face": "(1 1 3)", "terminations": ["Cu, with S at 0.29 Å beneath it as cut", "Se, with Si at 0.61 Å beneath it as cut"]}, "method": {"name": "r²SCAN on a slab", "program": "dft"}, "notes": ["The cut breaks 5.4 Cu–Se (2.43 Å), 1.8 Cu–S (2.29 Å), 1.8 Hg–S (2.65 Å) and 1.8 Si–Se (2.30 Å) bonds per nm², for the two new faces together.", "The slab's two sides differ, so its energy and stress are their means, and any pair of numbers is in the order of the terminations.", "The slab is bare and stoichiometric. A learned potential (PET-OMat) chose its cut.", "The values leave out spin–orbit coupling.", "The remaining notes are on the crystal's structure and ground state.", "r²SCAN puts Cu's and Ag's filled d levels too high, so such a compound's gap is typically 0.6 to 1.1 eV too narrow, and can close."], "caution": "Some of these results are doubtful; see the notes after them.", "structure": {"cell": {"a": 7.92, "b": 7.962, "c": 10.574}, "sites": [["Cu", "8b", 0.25, 0.25, 0], ["Hg", "4a", 0, 0, 0.2376], ["Si", "4a", 0, 0, 0.7272], ["Se", "8c", 0, 0.2195, 0.8681], ["S", "8d", 0.2167, 0, 0.6043]], "relaxed_in": "r²SCAN", "starting_structure": "a calculated one from the Open Quantum Materials Database", "slab": {"atoms": 48, "thickness_A": 17.9, "surface_cell": {"a": 5.62, "b": 10.32, "gamma": 105.5}}}, "values": {"mean_surface_energy_J_per_m2": null, "ionisation_energy_eV": null, "electron_affinity_eV": null}, "ground_state": {"method": "r²SCAN", "program": "dft", "energy_above_hull_meV_per_atom": 23, "magnetic_order": "none"}, "notes_on_the_results": {"notes": ["As cut, the slab has an electric field inside, from a polar cut or from charge that passes between its sides, and it wasn't relaxed. Another termination of this face needn't have one. Such a field tilts a slab's levels, and makes its energy depend on its thickness. So its figures are unreliable, and none is given as a value."], "on_the_method": {"known_error": "None applies, since it gives no value."}}, "run_times": {"this_property": ["The learned potential PET-OMat, first guess at the structure, which DFT may not use (8 atoms): 13 s on 4 vCPUs (AMD EPYC).", "The learned potential PET-OMat, screening and relaxations of candidate slabs, 4 runs (at most 128 atoms): from 68 s (1 face) to 6.9 min (13 faces) on 16 vCPUs, summing to 11 min.", "r²SCAN single point, 26 runs: from 26 s (32 atoms, 25 k-points, cell with vacuum) to 10 min (80 atoms, 54 k-points, cell with vacuum) on 16 vCPUs (AMD EPYC), summing to 69 min.", "r²SCAN single point, 7 runs: from 33 s (8 atoms, 175 k-points) to 87 s (16 atoms, 132 k-points) on 4 vCPUs (AMD EPYC), summing to 6.3 min.", "r²SCAN relaxation in a fixed cell, 6 runs (cell with vacuum): from 44 s (32 atoms, 12 k-points, 5 steps) to 6.7 min (96 atoms, 8 k-points, 9 steps) on 16 vCPUs (AMD EPYC), summing to 20 min.", "r²SCAN single point with band energies, 3 runs (cell with vacuum): from 1.9 min (48 atoms, 20 k-points, bands at 16 k-points) to 8.2 min (80 atoms, 15 k-points, bands at 17 k-points) on 16 vCPUs (AMD EPYC), summing to 16 min.", "r²SCAN single point with band energies (8 atoms, 5×5×5 k-mesh, bands at 1 k-point): 21 s on 4 vCPUs (AMD EPYC).", "HSE06 single point with band energies (8 atoms, 5×5×5 k-mesh, bands at 2 k-points): 48 s on 16 vCPUs (AMD EPYC).", "HSE06 single point, 3 runs (cell with vacuum): from 16 min (32 atoms, 9 k-points) to 1.8 h (48 atoms, 6 k-points) on 16 vCPUs (AMD EPYC), summing to 3.3 h.", "Together these used 85 vCPU-hours.", "These runs were for 7 cuts of its faces together."]}}